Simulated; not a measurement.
{"formula": "MgGaVO4", "space_group": "Imma", "property": "phonon spectrum", "method": {"name": "harmonic phonons by finite displacements in r²SCAN+U", "program": "Our DFT code for the forces and phonopy 4.13 for the dynamical matrices, with our own scripts for the force constants, their interpolation and the sums", "known_error": "In our tests of r²SCAN, 11 of 136 crystals with a measured structure had an imaginary mode, and in 7 crystals whose lowest mode was at 20i to 73i cm⁻¹, VASP's lay within 9 cm⁻¹ of it. Those tests had phonopy's usual interpolation, and not this one, which hasn't been tested against measurement. It's least sure for the softest sound waves, which it can make too stiff or too soft, above all in layers, chains or molecules."}, "notes": ["The force constants are from frozen waves at 6 distinct wavevectors, on a superlattice that is at least 11 Å across.", "Its magnetic state has less symmetry than its space group, as has any distortion that comes with it, which can split modes, and where it makes two kinds of one named point, the softer is listed.", "The LO–TO splitting is from Born charges and ε∞ found by perturbation theory in our DFT code with PBEsol+U, on the crystal as relaxed in PBEsol+U, with a U of 2.4 eV on V, so the longitudinal modes and the highest frequency are less sure than the rest.", "The optical frequencies at Γ are without the shift of the longitudinal modes.", "The zone's boundary is listed only where a wave doubles the cell.", "A negative frequency is an imaginary one.", "Wavevectors q are in the reciprocal axes of the conventional cell.", "The remaining notes are on the crystal's structure and ground state.", "In our tests on oxides, the gap in r²SCAN with a U missed measured ones by 0.5 eV on average, and was about as often too wide as too narrow.", "r²SCAN+U can choose the wrong magnetic order, or give one to a crystal that really has none."], "caution": "Some of these results are doubtful; see the notes after them.", "values": {"has_imaginary_modes": true, "most_imaginary_frequency_cm-1": -268, "most_imaginary_at": "q = (0, 0, 1)", "highest_frequency_cm-1": 752, "optical_frequencies_at_gamma_cm-1": [-165, 198, 201, 202, 203, 210, 212, 214, 228, 233, 309, 314, 319, 342, 383, 393, 403, 409, 413, 417, 428, 435, 437, 443, 452, 488, 496, 501, 510, 522, 524, 576, 598, 603, 608, 610, 646, 691, 723], "highest_longitudinal_frequency_at_gamma_cm-1": 752, "frequencies_at_zone_boundary_cm-1": {"q = (0, 0, 1)": [-268, 136, 156, 162, 169, 198, 201, 201, 217, 255, 279, 282, 287, 302, 308, 323, 327, 332, 336, 362, 421, 428, 429, 444, 445, 447, 461, 461, 468, 469, 511, 548, 551, 553, 566, 590, 590, 625, 654, 687, 691, 735], "q = (1/2, 0, 1/2)": [-227, 121, 123, 155, 167, 180, 194, 205, 218, 237, 262, 265, 294, 309, 340, 343, 357, 365, 370, 397, 405, 413, 414, 427, 434, 443, 448, 450, 480, 483, 512, 517, 535, 537, 584, 591, 603, 633, 640, 663, 731, 737], "q = (0, 1/2, 1/2)": [92, 106, 128, 134, 189, 194, 204, 209, 222, 228, 242, 265, 272, 313, 321, 322, 324, 351, 388, 390, 398, 399, 405, 432, 432, 443, 455, 473, 480, 482, 512, 526, 558, 560, 561, 585, 600, 604, 680, 682, 705, 728], "q = (1/2, 1/2, 0)": [144, 144, 163, 164, 188, 188, 198, 198, 233, 233, 270, 270, 294, 294, 328, 329, 343, 343, 385, 385, 408, 408, 428, 428, 437, 437, 454, 455, 474, 474, 544, 544, 557, 557, 581, 581, 591, 591, 688, 688, 696, 696]}, "dispersion_cm-1": {"(ζ, 0, 0)": {"ζ = 0": [-165, 0, 0, 0, 198, 201, 202, 203, 210, 212, 214, 228, 249, 309, 314, 319, 342, 383, 393, 403, 409, 416, 417, 428, 435, 442, 452, 488, 496, 501, 509, 510, 522, 524, 576, 603, 608, 610, 646, 691, 723, 724], "ζ = 1/2*": [-202, 128, 129, 167, 174, 189, 205, 214, 224, 224, 234, 239, 282, 312, 333, 352, 365, 373, 379, 397, 406, 413, 417, 419, 423, 442, 449, 474, 477, 500, 514, 518, 520, 539, 578, 597, 602, 624, 635, 685, 716, 733], "ζ = 1": [-268, 136, 156, 162, 169, 198, 201, 201, 217, 255, 279, 282, 287, 302, 308, 323, 327, 332, 336, 362, 421, 428, 429, 444, 445, 447, 461, 461, 468, 469, 511, 548, 551, 553, 566, 590, 590, 625, 654, 687, 691, 735]}, "(0, ζ, 0)": {"ζ = 0": [-165, 0, 0, 0, 199, 201, 202, 203, 210, 212, 214, 231, 233, 309, 314, 319, 342, 383, 393, 403, 409, 413, 420, 428, 435, 437, 443, 478, 496, 501, 510, 522, 524, 556, 576, 598, 603, 610, 646, 691, 706, 723], "ζ = 1/2*": [48, 134, 136, 182, 190, 194, 194, 203, 222, 223, 231, 257, 268, 289, 298, 349, 356, 360, 376, 384, 393, 405, 412, 414, 432, 447, 463, 469, 471, 497, 513, 546, 548, 566, 567, 575, 595, 603, 682, 691, 693, 718], "ζ = 1": [-268, 136, 156, 162, 169, 198, 201, 201, 217, 255, 279, 282, 287, 302, 308, 323, 327, 332, 336, 362, 421, 428, 429, 444, 445, 447, 461, 461, 468, 469, 511, 548, 551, 553, 566, 590, 590, 625, 654, 687, 691, 735]}, "(0, 0, ζ)": {"ζ = 0": [-165, 0, 0, 0, 198, 201, 202, 209, 210, 212, 214, 228, 233, 310, 314, 319, 342, 383, 393, 403, 409, 413, 417, 428, 437, 443, 452, 488, 488, 501, 507, 510, 522, 561, 576, 598, 608, 610, 646, 677, 723, 752], "ζ = 1/2*": [-217, 88, 96, 154, 183, 188, 190, 212, 221, 228, 233, 238, 256, 303, 313, 332, 340, 375, 385, 402, 403, 419, 420, 421, 436, 454, 462, 465, 469, 490, 492, 532, 536, 558, 566, 597, 608, 635, 636, 669, 721, 743], "ζ = 1": [-268, 136, 156, 162, 169, 198, 201, 201, 217, 255, 279, 282, 287, 302, 308, 323, 327, 332, 336, 362, 421, 428, 429, 444, 445, 447, 461, 461, 468, 469, 511, 548, 551, 553, 566, 590, 590, 625, 654, 687, 691, 735]}}, "density_of_states": {"bin_width_cm-1": 40, "percent_of_modes": [0, 1, 2, 4, 8, 9, 5, 4, 7, 7, 11, 10, 4, 7, 7, 3, 3, 4, 2], "percent_imaginary": 1.4}, "mean_frequency_cm-1": null, "zero_point_energy_meV_per_atom": null, "vibrational_entropy_J_per_K_mol_atoms": null, "isochoric_heat_capacity_J_per_K_mol_atoms": null}, "structure": {"cell": {"a": 5.899, "b": 5.883, "c": 8.304}, "sites": [["Mg", "4c", 0.25, 0.25, 0.25], ["Ga", "4e", 0, 0.25, 0.6313], ["V", "4a", 0, 0, 0], ["O", "8h", 0, 0.0076, 0.238], ["O", "8i", 0.2418, 0.25, 0.0015]], "relaxed_in": "r²SCAN+U (U = 1 eV on V)", "starting_structure": "a calculated one from the Alexandria database"}, "ground_state": {"method": "r²SCAN+U", "program": "our DFT code", "energy_above_hull_meV_per_atom": 0, "magnetic_order": "antiferromagnetic"}, "notes_on_the_results": {"notes": ["For the interpolation, each force constant, apart from the dipoles' part, which is summed by Ewald's method, is shared among its pair's periodic images, with weights that fall as the seventh power of their distance, and the shares are then adjusted to meet Born and Huang's conditions of rotational invariance and zero stress. That leaves the modes at the superlattice's own wavevectors as they were calculated.", "There are imaginary modes at 4 of the 6 wavevectors that were calculated. The lowest calculated mode is 268i cm⁻¹ at the zone-boundary point q = (0, 0, 1). It has 98% of its kinetic energy on O, and moves the atoms mostly along b. O moves furthest. So the crystal, as calculated, would distort at 0 K.", "The sums over the modes don't count as values, since they need every mode to be real. With every imaginary mode, which is 1.4% of all, taken as a real one of the same size, the sums over the zone give a mean frequency of 397 cm⁻¹, a zero-point energy of 73.9 meV per atom, and at 298 K an entropy of 15.4 and a heat capacity of 18.2 J/(K·mol of atoms).", "The forces are those of its calculated antiferromagnetic order at 0 K.", "The dispersion's lines are in the reciprocal axes of the conventional cell, and run from Γ up to the wave that doubles the primitive cell. A point with * is interpolated, which is least sure for the lowest branches, and can make a real mode imaginary, or an imaginary one real. At ζ = 0 the longitudinal modes have their shift for that direction. The moments make some equivalent directions unlike. Each line is only one of those, and its indices don't say which."]}, "run_times": {"this_property": ["Our DFT code, r²SCAN+U single point, 119 runs (spin-polarised): from 20 s (28 atoms, 96 k-points) to 5.8 min (56 atoms, 48 k-points) on 16 vCPUs, summing to 4.0 h.", "Our DFT code, PBEsol+U single point, 2 runs (28 atoms, 32 k-points, spin-polarised): 22 to 24 s each on 4 vCPUs.", "Our DFT code, PBEsol+U single point (28 atoms, 160 k-points, spin-polarised): 19 s on 16 vCPUs (AMD EPYC).", "Our DFT code, PBEsol+U search for the lowest filling of the orbitals (28 atoms, 15 k-points, spin-polarised, light settings): 77 s on 4 vCPUs (AMD EPYC).", "Our DFT code, PBEsol+U relaxation (28 atoms, 32 k-points, spin-polarised, 6 steps): 15 s on 16 vCPUs (AMD EPYC).", "Our DFT code, PBEsol+U single point with band energies, 2 runs (28 atoms, 160 k-points, spin-polarised): 16 s (bands at 12 k-points) and 27 s (bands at 80 k-points) on 16 vCPUs (AMD EPYC).", "Our DFT code, PBEsol+U DFPT permittivity and Born charges with their ground state (28 atoms, 64 k-points, further k-points of its own for the field's response, spin-polarised): 2.0 min on 16 vCPUs (AMD EPYC).", "phonopy, phonon spectrum and thermal properties from given force constants (14 atoms): 11 s on 4 vCPUs (AMD EPYC).", "phonopy, phonon spectrum and thermal properties from given force constants (14 atoms): 52 s on 1 vCPU (Intel Xeon).", "phonopy, phonon density of states from given force constants (14 atoms): 22 s on 1 vCPU (Intel Xeon).", "phonopy, phonon dispersion from given force constants (14 atoms): 1 s on 1 vCPU (Intel Xeon).", "Together these used 64 vCPU-hours."]}}